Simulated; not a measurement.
{"formula": "Sc4ZrAl", "space_group": "Cmmm", "property": "orbital make-up of the electronic states", "method": {"name": "r²SCAN, with Löwdin's projections of the states", "program": "our DFT code", "known_error": "In our tests on 61 crystals, our DFT code and VASP agreed within 0.05 eV on a centre and 1 point on a share nine times in ten, but another choice of orbitals often changes a share by 10 to 60% of itself, and typically moves a centre by 0.1 eV, or by 0.3 for an early metal's d and 0.7 for a metal's p."}, "notes": ["Our DFT code projects the states on free atoms' orbitals, made orthogonal by Löwdin's method, and our own script averages over energy, so counts and shares are approximate.", "A shell's centre is the mean energy of the middle 80% of its filled states, over all its element's atoms, and its marks are the means around their 10% and 90% points. Its count includes its share of the bonds, so a formally empty shell has one too.", "Energies are from the Fermi level, and states are counted down to −17 eV. A shell may have gaps between its marks, so its centre is a mean and needn't be a level. Weight in a distant band can pull a mark far out, and the centre too.", "Densities of states are of both spins, and are converged to about 5%, except beside narrow peaks and in dips. Those at the Fermi level are averaged over about 0.1 eV, so beside a steep edge they take in its tail.", "The rest of the states lies in shells that aren't named, such as most elements' outer s, or in no orbital, as between the atoms. Most metals' empty p shells aren't projected on, so their neighbours' counts and shares take in part of that weight.", "The d shell of Sc is wide enough to take in part of the neighbours' states, so its weight in the filled states and at the Fermi level can be too high."], "caution": "The crystal's structure or ground state is in some doubt; see the notes after the results.", "structure": {"cell": {"a": 4.432, "b": 13.926, "c": 4.378}, "sites": [["Sc", "4i", 0, 0.3386, 0], ["Sc", "4j", 0, 0.1549, 0.5], ["Zr", "2a", 0, 0, 0], ["Al", "2c", 0.5, 0, 0.5]], "relaxed_in": "r²SCAN", "starting_structure": "a calculated one from the Alexandria database"}, "values": {"filled_shells": {"Sc 3d": {"electrons_per_atom": 1.8, "centre_eV": -0.98, "lower_mark_eV": -2.5, "upper_mark_eV": -0.2}, "Zr 4d": {"electrons_per_atom": 3.3, "centre_eV": -1.17, "lower_mark_eV": -3.1, "upper_mark_eV": -0.2}, "Al 3p": {"electrons_per_atom": 2.7, "centre_eV": -1.96, "lower_mark_eV": -3.5, "upper_mark_eV": -0.7}}, "states_at_the_fermi_level_per_eV_per_atom": 1.06, "mean_states_per_eV_per_atom_in_ranges_from_the_fermi_level": {"−1.5 to 0 eV": 1.09, "−0.3 to 0 eV": 1.24, "0 to 0.3 eV": 1.14, "0 to 1.5 eV": 1.26}, "shares_at_the_fermi_level_percent": {"Sc 3d": 71, "Zr 4d": 14, "Al 3p": 4, "the rest": 11}, "states_at_the_fermi_level_per_eV_per_atom_of_its_element": {"Sc 3d": 1.13, "Zr 4d": 0.92, "Al 3p": 0.24}}, "ground_state": {"method": "r²SCAN", "program": "our DFT code", "energy_above_hull_meV_per_atom": 67, "magnetic_order": "antiferromagnetic"}, "notes_on_the_results": {"notes": ["Within 1.5 eV of the Fermi level the density of states, per eV and atom and averaged over about 0.1 eV, is highest (1.84) at +0.70 eV. Within 1.5 eV of the Fermi level it is lowest (0.86) at −1.45 eV.", "The remaining notes are on the crystal's structure and ground state.", "Only some starts reach its moments, and DFT often gives such a metal moments that the real one lacks, so this one's may not be real."]}, "run_times": {"this_property": ["Our DFT code, r²SCAN single point with density of states (12 atoms, 9×9×9 k-mesh, 17×17×17 k-mesh for the density of states, spin-polarised): 3.2 min on 16 vCPUs (AMD EPYC)."]}}